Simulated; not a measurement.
{"formula": "Sc5HfAg4", "space_group": "P4/mmm", "property": "relaxed structure and formation energy", "method": {"name": "r²SCAN", "program": "dft", "known_error": "On alloys and other crystals with few anions or none in our tests, it missed measured formation enthalpies by 0.05 eV per atom and volumes by 1.5% on average. Its competing phases and elements may have used any of our builds. Put on one zero, their energies agreed within 0.13 meV per atom in nine of ten, but about one magnetic run in fifty ended in another state."}, "notes": ["A learned potential took the relaxation's first steps, and DFT finished it. No distortion of lower symmetry was looked for, except any that an order of spins or orbitals brings, so the crystal may be unstable against one.", "The values with spin–orbit coupling rest on a further run, with no atom moved. All the others leave it out.", "The hull is built from a list of measured and predicted phases of these elements, in the same method. Most of those were relaxed by a learned potential and then loosely by DFT, which in a few left the potential's cell as it was.", "In our tests the cohesive energies of 22 transition metals missed by 0.4 eV per atom on average, and a compound carries its elements' errors in proportion.", "The states at the Fermi level are averaged over about 0.1 eV.", "A label such as Sc1 counts that element's sites, in the structure's order.", "The formation energy is relative to hcp Sc (ferromagnetic in r²SCAN, unlike the real metal; the moments lower that metal by about 40 meV per Sc atom), hcp Hf and fcc Ag.", "Our list of phases has no other structure of this formula, so none was compared."], "structure": {"cell": {"a": 3.342, "c": 18.416}, "sites": [["Sc", "1a", 0, 0, 0], ["Sc", "2g", 0, 0, 0.1909], ["Sc", "2g", 0, 0, 0.3846], ["Hf", "1d", 0.5, 0.5, 0.5], ["Ag", "2h", 0.5, 0.5, 0.0948], ["Ag", "2h", 0.5, 0.5, 0.287]], "relaxed_in": "r²SCAN", "before_relaxation": {"source": "a calculated one from the Alexandria database", "space_group": "P4/mmm", "cell": {"a": 3.357, "c": 18.46}, "sites": [["Sc", "1a", 0, 0, 0], ["Sc", "2g", 0, 0, 0.1921], ["Sc", "2g", 0, 0, 0.3863], ["Hf", "1d", 0.5, 0.5, 0.5], ["Ag", "2h", 0.5, 0.5, 0.0955], ["Ag", "2h", 0.5, 0.5, 0.288]]}}, "values": {"formation_energy_eV_per_atom": -0.191, "energy_above_hull_meV_per_atom": 27, "cohesive_energy_eV_per_atom": 3.99, "band_gap_eV": 0.0, "states_at_fermi_level_per_eV_per_atom": 0.78, "unenhanced_sommerfeld_coefficient_mJ_per_K2_per_mol_of_atoms": 1.84, "density_g_per_cm3": 6.74, "volume_Å3_per_atom": 20.57, "magnetic_order": "none", "list_of_orders": [{"order": "spins opposed in all of the Hf–Hf pairs at 3.34 Å (0.2 μB on Hf)", "energy_meV_per_magnetic_atom": -2.9}, {"order": "no moments", "energy_meV_per_magnetic_atom": 0}], "formation_energy_with_spin_orbit_eV_per_atom": -0.195, "band_gap_with_spin_orbit_eV": 0.0, "states_at_fermi_level_with_spin_orbit_per_eV_per_atom": 0.77, "dimensions_of_bonding": 3, "is_polar": false, "nearest_neighbours_Å": {"Sc–Ag": 2.94, "Sc–Hf": 3.18}, "neighbours": {"Sc1": "8 Ag at 2.94 Å and 6 Sc (4 at 3.34 and 2 at 3.52 Å)", "Sc2": "8 Ag at 2.95 Å and 6 Sc (4 at 3.34, 1 at 3.52 and 1 at 3.57 Å)", "Sc3": "4 Ag at 2.97 Å, 4 Hf at 3.18 Å and 5 Sc (4 at 3.34 and 1 at 3.57 Å)", "Hf": "8 Sc at 3.18 Å and 4 Hf at 3.34 Å [cuboctahedron]", "Ag1": "8 Sc (4 at 2.94 and 4 at 2.95 Å) and 4 Ag at 3.34 Å", "Ag2": "8 Sc (4 at 2.95 and 4 at 2.97 Å) and 4 Ag at 3.34 Å"}, "shortest_distances_of_other_pairs_Å": {"Hf–Ag": 3.92}, "lowest_mixture_of_other_formulas": [{"formula": "ScAg", "space_group": "Pm-3m", "share_of_atoms": 0.613, "formation_energy_eV_per_atom": -0.266, "structure_is_from": "the Materials Project"}, {"formula": "Sc2Ag", "space_group": "Fd-3m", "share_of_atoms": 0.28, "formation_energy_eV_per_atom": -0.195, "structure_is_from": "Alexandria"}, {"formula": "ScHf15", "space_group": "P-6m2", "share_of_atoms": 0.107, "formation_energy_eV_per_atom": -0.004, "structure_is_by_analogy": true}], "energy_above_that_mixture_meV_per_atom": 27}, "notes_on_the_results": {"notes": ["No state is clearly lower than this one, of those found from 11 collinear starts. The list's distances and energies, per Hf, are from rougher runs with fewer k-points, on the structure relaxed from parallel spins. With the two compared states relaxed and with the full k-points, the lowest of them lies 1.8 meV per Hf below this state, which is too little to count."]}, "run_times": {"relaxation_and_ground_state": ["The learned potential PET-MAD, first guess at the structure, which DFT may not use (10 atoms): 12 s on 4 vCPUs (Intel Xeon).", "r²SCAN single point, 14 runs (10 atoms): from 9 s (162 k-points, light settings) to 21 s (512 k-points) on 4 vCPUs (AMD EPYC), summing to 3.7 min.", "r²SCAN single point, 4 runs (20 atoms, spin-polarised): from 16 s (128 k-points, light settings) to 38 s (256 k-points) on 16 vCPUs (AMD EPYC), summing to 1.7 min.", "r²SCAN relaxation (10 atoms, 196 k-points, 4 steps): 10 s on 16 vCPUs (AMD EPYC).", "r²SCAN single point with band energies (10 atoms, 288 k-points, bands at 126 k-points): 12 s on 16 vCPUs (AMD EPYC).", "r²SCAN single point with density of states (10 atoms, 98 k-points, 784-point k-mesh for the density of states): 19 s on 4 vCPUs (AMD EPYC).", "r²SCAN+SOC single point with density of states (10 atoms, 98 k-points, 784-point k-mesh for the density of states): 26 s on 16 vCPUs (AMD EPYC).", "Together these used 57 vCPU-minutes."]}}